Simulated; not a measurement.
{"formula": "HfZrO4", "space_group": "P-1", "property": "point defect", "of": {"defect": "interstitial Hf"}, "method": {"name": "DD-RSH-CAM supercell at one k-point, with the atoms relaxed from where r²SCAN left them after a search in PBEsol, and corrected for its size, with r²SCAN's changes of energy in a larger supercell of 144 atoms", "program": "VASP 6.6.1, with our DFT code for the band gap and the permittivities, and pydefect 0.10.1 for the correction", "known_error": "This sort of defect wasn't checked systematically, but donors' levels deeper than 0.1 eV were 0.4 eV from measured ones on average, and anion vacancies' 0.2 eV; those tests had no larger supercell and no relaxation in the hybrid."}, "notes": ["Charges from +4 to 0 were calculated, in a supercell of 72 atoms whose images lie 9.5 Å apart. There, at one mean-value k-point, away from Γ, VASP relaxed 44 defect structures with PBEsol, and then, with r²SCAN, the best at each charge that the defect held. A relaxation stops, often at its first step in the second functional, once it is predicted to gain under 4 meV more in the first or 8 meV in the second, and that gain is counted. One that runs out of steps may have up to 50 meV left. The size correction (after Kumagai and Oba) uses a static permittivity of 16 to 21 by axis.", "VASP then relaxed the perfect cell and five of the defect's structures in DD-RSH-CAM, on the same lattice. The perfect cell's atoms moved by up to 0.06 Å, which gained 0.13 eV, and the defect's structures were given the same moves beforehand. The valence-band top is the perfect cell's highest level, moved by r²SCAN's step from its k-point to the true top. The gap of 6.51 eV is DD-RSH-CAM's by our DFT code on r²SCAN's structure, plus the 0.11 eV by which relaxing widened it at the cell's k-point. These values leave out spin–orbit coupling, which hardly changes the ground state's gap. DD-RSH-CAM's share of exact exchange falls from 100% at short range to 21% at long range, which is the inverse of the crystal's electronic permittivity, and is half way between at 0.3 Å. Where a band edge is made of d levels whose shell isn't full, DD-RSH-CAM's gap can be far too wide: by 1 to 3 eV in the monoxides from MnO to NiO (Liu et al., 2020, J. Phys.: Condens. Matter 32, 015502). In our tests it is 0.7 eV too wide in TiO₂, whose shell is empty, and in LiCoO₂, whose cobalt has no moment, it is 6.5 eV where HSE06 gives 4.2.", "The remaining notes are on the crystal's structure and ground state.", "The gap in r²SCAN is typically 20 to 30% too narrow, by our tests."], "caution": "Some of these results are doubtful; see the notes after them.", "structure": {"cell": {"a": 5.134, "b": 5.204, "c": 5.313, "alpha": 89.89, "beta": 80.57, "gamma": 89.85}, "sites": [["Hf", "2i", 0.223, 0.4588, 0.2084], ["Zr", "2i", 0.2246, 0.0427, 0.7095], ["O", "2i", 0.0505, 0.7553, 0.9783], ["O", "2i", 0.052, 0.7404, 0.4781], ["O", "2i", 0.429, 0.1673, 0.3436], ["O", "2i", 0.4319, 0.3343, 0.8448]], "relaxed_in": "r²SCAN", "starting_structure": "an ordered model of a disordered alloy, made by putting other elements into a structure from the Materials Project or the Crystallography Open Database and relaxing it with the learned potential PET-OMat"}, "values": {"host_band_gap_eV": 6.51, "stable_charges": [4, 3, 2, 1, 0], "further_charges_may_be_stable": true, "transition_levels": [{"charges": "+4/+3", "above_valence_band_eV": 3.81, "below_conduction_band_eV": 2.7}, {"charges": "+3/+2", "above_valence_band_eV": 4.48, "below_conduction_band_eV": 2.03}, {"charges": "+2/+1", "above_valence_band_eV": 4.73, "below_conduction_band_eV": 1.78}, {"charges": "+1/0", "above_valence_band_eV": 5.41, "below_conduction_band_eV": 1.1}], "capture_of_a_carrier": {"charge_before": 3, "captures": "hole", "zero_phonon_line_eV": 3.81, "relaxation_energy_eV": 0.96, "mean_phonon_energy_meV": null, "huang_rhys_factor": null, "classical_barrier_to_nonradiative_capture_eV": null, "emission_peak_if_radiative_eV": 2.85, "emission_width_at_300_K_eV": 0.64}}, "ground_state": {"method": "r²SCAN", "program": "our DFT code", "energy_above_hull_meV_per_atom": 0, "magnetic_order": "none"}, "notes_on_the_results": {"notes": ["With r²SCAN, VASP also relaxed the states that are stable or nearly so in a larger supercell, of 144 atoms whose images lie 12.4 Å apart, and corrected them likewise. That changed their energies by −0.11 eV at +4, −0.05 eV at +3, +0.02 eV at +2, −0.03 eV at +1 and −0.03 eV at 0. DD-RSH-CAM wasn't run in that cell, and its energies at those charges are given the same changes.", "As the Fermi level rises through the gap, the defect's charge goes from +4 to +3, then +2, then +1, then 0. (+4/+3) lies 3.81 eV above the valence-band top and 2.70 eV below the conduction-band bottom. (+3/+2) lies 4.48 eV above the valence-band top and 2.03 eV below the conduction-band bottom. (+2/+1) lies 4.73 eV above the valence-band top and 1.78 eV below the conduction-band bottom. (+1/0) lies 5.41 eV above the valence-band top and 1.10 eV below the conduction-band bottom. No negative state was found to be stable in the gap.", "Counting from the valence-band top, the study from r²SCAN's energies, in HSE06's gap of 5.4 eV, has (+4/+3) at 3.03 eV; (+3/+2) at 3.57 eV; (+2/+1) at 3.94 eV; (+1/0) at 4.49 eV. That puts (+4/+3) 2.35 eV, (+3/+2) 1.80 eV, (+2/+1) 1.44 eV and (+1/0) 0.89 eV below HSE06's conduction-band bottom.", "At a charge of +4, it has 6 O at 1.95 to 2.30 Å. At a charge of +3, with one unpaired electron and 82% of the atoms' spin on one Zr and one Hf, it has 7 O at 1.99 to 2.35 Å, and one Zr atom has moved 2.1 Å away from it. At a charge of +2, it has 7 O at 2.01 to 2.31 Å, and one Zr atom has moved 2.2 Å away from it. At a charge of +1, with one unpaired electron and 77% of the atoms' spin on two Zr, it has 7 O at 2.02 to 2.31 Å, and one Zr atom has moved 2.2 Å away from it. At a charge of 0, it has 7 O at 2.03 to 2.33 Å, and one Zr atom has moved 2.2 Å away from it.", "The defect's own relaxation in DD-RSH-CAM gained 0.10 eV at +4, 0.11 eV at +3, 0.09 eV at +2, 0.08 eV at +1 and 0.08 eV at 0.", "At a charge of +3 the defect can capture a hole from the valence-band top, which frees 3.81 eV. The atoms then rearrange, by 47.8 amu^½ Å in mass-weighted distance, and give 0.96 eV to phonons, so the emission peaks at 2.85 eV. Of that relaxation, 0.19 eV is the correction for the cell's size, mostly for the ions' polarisation beyond it. The motion and its forces are only those within the cell. An atom moves by 1.5 Å or more, so that distance is too long if a like site lies nearer. By the forces that set off that motion, the phonons' mean energy is 64 meV, and so the Huang–Rhys factor is 15. That makes the band 0.58 eV wide at half its height in the cold, and 0.64 eV at 300 K. The two states' parabolas cross 2.1 eV up, which is the classical barrier to capture without light. Any error in DD-RSH-CAM's gap passes into these energies. One pair of parabolas doesn't describe so long a move, so the phonons' energy, the Huang–Rhys factor and the barrier can't be trusted. This hybrid's light wasn't checked against measurement.", "Where Hf has a partly filled d or f shell, its levels are less sure, since its starting structures and spins are r²SCAN's, and a hybrid too can misplace such a shell. No run was made at a negative charge, since the search stops where PBEsol shows no level of the defect's own for more electrons, so such a state isn't ruled out.", "Each charge's spin was chosen in PBEsol, at a k-point that splits degenerate levels, so a higher one may be the true one. Only its likeliest places were calculated, so a lower one may have been missed. At a charge of +3, +2, +1 and 0 it has pushed one Zr so far that it may have taken that atom's site, and left that atom as the interstitial. The two may then cost less apart. Only the nearest neighbours are listed, so longer bonds may be left out."]}, "run_times": {"this_property": ["Our DFT code, r²SCAN DFPT permittivity and Born charges with their ground state (12 atoms, 72 k-points, further k-points of its own for the field's response): 8 s on 16 vCPUs (AMD EPYC).", "Our DFT code, RPA@r²SCAN dielectric matrix at one q-point with its ground state (12 atoms, 4 k-points, 1,257 empty bands, 150 eV screening cutoff): 18 s on 16 vCPUs (AMD EPYC).", "Our DFT code, DD-RSH-CAM single point (12 atoms, 48 k-points): 54 s on 16 vCPUs (AMD EPYC).", "Our DFT code, DD-RSH-CAM's screened stand-in single point with band energies (12 atoms, 48 k-points, bands at 5 k-points): 77 s on 16 vCPUs (AMD EPYC).", "Our DFT code, r²SCAN single point (12 atoms, 72 k-points): 6 s on 4 vCPUs (AMD EPYC).", "Our DFT code, HSE06 single point with band energies (12 atoms, 48 k-points, bands at 5 k-points): 41 s on 16 vCPUs (AMD EPYC).", "Our DFT code, r²SCAN single point with band energies (12 atoms, 160 k-points, bands at 4 k-points): 9 s on 4 vCPUs (AMD EPYC).", "Our DFT code, r²SCAN DFPT Γ-point phonons, permittivity and Born charges with their ground state (12 atoms, 72 k-points, further k-points of its own for the field's response): 25 s on 16 vCPUs (AMD EPYC).", "pydefect, finite-size charge corrections, 46 runs: 2 to 3 s each on 4 vCPUs, summing to 95 s.", "Its runs, timed or not, include those on the perfect crystal, and the semilocal search for the defect's structures."]}}